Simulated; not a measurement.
{"material": "Fm-3m Co₂FeAl(110) on Cmcm ScGe₂(010)", "family": "joints between two conductors", "design": {"substrate": "ScGe2", "film": "Co2FeAl", "fit": 1}, "method": "One abrupt interface between two stoichiometric slabs in vacuum, at 0 K, with the film strained to the substrate. Indices are on the axes of each space group's standard setting. Each crystal was relaxed beforehand in r²SCAN+rVV10 in VASP. The learned potential PET-MAD ranked its faces and endings, and with D3 chose the arrangement, and but for magnetic metals and some other magnets set the film's thinning and inner displacements and each slab's far face, which DFT holds as they are. r²SCAN+rVV10 in our DFT code (PAW, 480 eV, dipole correction) relaxed up to 6 Å on each side of the interface, and the same atoms of each slab alone, for up to three pairs of endings. The values are those of the pair with the highest work of separation less the cost of its two cuts, which is the potential's less what the bare slabs gain in DFT.", "check_against_measurements": {"summary": "The works were compared with published values for 30 pairs. The 6 pairs of solid elements, whose values rest on estimated surface energies, were 0.27 J/m² off (root mean square), but the 24 of a metal on a carbide, nitride or boride, mostly measured as liquid drops and then raised by 28% (the median by which the solid metals' calculated surface energies exceed their liquids' measured surface tensions), were 1.3 J/m² too high on average, and their differences hardly beat predicting none (1.15 against 1.26 J/m²). The work functions of 41 faces, nearly all of elements, were 0.31 eV off, and 0.11 eV too low on average. Works between other compounds, and the distance, are unchecked. About a fifth of the library was added after this comparison: most of its magnets, ordered alloys and semimetals, every crystal of over 24 atoms, and those with Pr, Nd or a noble gas.", "properties": {"work of separation": {"bar": "missed, with an error in a change of 1.18 J/m², against a bar of 0.45 and 1.44 for predicting no change", "least_change_taken_as_resolved": "1.45 J/m²"}, "contact potential": {"bar": "missed, with an error in a change of 0.41 eV, against a bar of 0.30 and 0.82 for predicting no change", "least_change_taken_as_resolved": "0.45 eV"}}}, "warnings": ["Nothing tests how far the two crystals would react in time, or whether this interface could be grown. Other faces, endings or oxygen contents can give very different values."], "substrate": {"formula": "ScGe2", "space_group": "Cmcm", "lattice_lengths_A": [3.868, 14.955, 3.777], "face": "(010)", "cells_in_the_ending": 1, "outer_planes_before_relaxing": "Ge₂, Sc at 2.2 Å, Ge at 2.9 Å", "on_the_relaxed_bare_face": "each element's outermost atom lies at a depth of 0.0 Å for Ge and 2.3 Å for Sc", "bare_work_function_eV": 5.15}, "film": {"formula": "Co2FeAl", "space_group": "Fm-3m", "lattice_lengths_A": [5.644, 5.644, 5.644], "face": "(110)", "cells_in_the_ending": 1, "outer_planes_before_relaxing": "Co₂FeAl, Co₂FeAl at 2.0 Å", "on_the_relaxed_bare_face": "each element's outermost atom lies at a depth of 0.0 Å for Al, 0.1 Å for Co and 0.1 Å for Fe", "note": "The lattice lengths are the unstrained crystal's, and the bare levels the strained film's.", "bare_work_function_eV": 4.88}, "fit": "2 cells of Co₂FeAl(110) on 3 of ScGe₂(010), with [1-10] along [100], in 43.8 Å² and 84 atoms; the film is strained by +0.4% and −3.1% in the plane and +1.5% along its normal", "values": {"work_of_separation_J_per_m2": 3.51, "shortest_distance_across_A": 2.38, "contact_potential_eV": -0.26}, "standard_errors": {}, "definitions": {"work_of_separation_J_per_m2": "The energy to part the interface into two relaxed slabs, with the film still strained.", "shortest_distance_across_A": "The shortest distance between an atom of the substrate and one of the film.", "contact_potential_eV": "The film's work function less the substrate's, on the bare faces that join."}, "search": ["the learned potential PET-MAD, with D3's dispersion, relaxed 32 placings of 2 pairs of endings, and has a work of separation of 3.20 J/m² for this one", "ScGe₂ ends, before relaxing and in one cell of its face, in Ge₂, Sc at 2.2 Å, Ge at 2.9 Å", "Co₂FeAl ends, before relaxing and in one cell of its face, in Co₂FeAl, Co₂FeAl at 2.0 Å", "the potential has no spin, and was given Ni in place of Co and Cr in place of Fe", "in the search, ferromagnetic Co₂FeAl kept its bulk's structure throughout"], "other_endings": ["in the same DFT with ScGe₂ ending in Sc, Ge at 0.7 Å, Ge at 2.4 Å, which ranks 0.82 J/m² behind: contact potential +2.03 eV and work of separation 2.69 J/m², with a bare work function of 2.85 eV for ScGe₂ and Co–Sc nearest across (its joined cell's furthest atom, of Ge, moved 0.73 Å)"], "bonding": "shortest distance across 2.38 Å (Fe–Ge, the film's atom first); contacts within 1.17 times their covalent radii and 0.7 Å of both atoms' shortest: Fe–Ge 4.6 per nm² at 2.38–2.49 Å, Co–Ge 18.3 per nm² at 2.39–2.67 Å, Al–Ge 9.1 per nm² at 2.65–2.70 Å", "structure": {"cell_A": [[0.0, 3.868, 0.0], [-11.332, 0.0, 0.0], [0.0, 0.0, 38.4]], "symbols": "Sc Ge Ge Sc Ge Ge Sc Ge Ge Sc Ge Ge Sc Ge Ge Sc Ge Ge Sc Ge Ge Sc Ge Ge Sc Ge Ge Sc Ge Ge Sc Ge Ge Sc Ge Ge Co Co Fe Al Co Co Fe Al Co Co Fe Al Co Co Fe Al Co Co Fe Al Co Co Fe Al Co Co Fe Al Co Co Fe Al Co Co Fe Al Co Co Fe Al Co Co Fe Al Co Co Fe Al", "substrate_atoms": 36, "positions_from_the_learned_potential_A": [[-4.73, 0.0, 6.84], [-6.62, 1.93, 7.06], [-4.72, 1.93, 8.89], [-6.61, 3.86, 9.62], [-6.61, 1.93, 11.78], [-4.72, 3.87, 11.82], [-4.72, 1.93, 14.0], [-6.61, 0.0, 14.69], [-4.72, 0.0, 16.36], [-6.61, 1.94, 17.1], [-6.69, 3.82, 19.22], [-4.69, 1.81, 19.26], [-0.95, 0.0, 6.84], [-2.84, 1.93, 7.06], [-0.95, 1.93, 8.89], [-2.84, 3.86, 9.62], [-2.83, 1.93, 11.78], [-0.94, 3.87, 11.82], [-0.94, 1.93, 14.0], [-2.83, 0.0, 14.69], [-0.94, 0.0, 16.35], [-2.83, 1.94, 17.08], [-2.84, 3.65, 19.31], [-0.97, 1.85, 19.25], [-8.5, 0.0, 6.84], [-10.39, 1.93, 7.06], [-8.5, 1.93, 8.89], [-10.39, 3.86, 9.62], [-10.39, 1.93, 11.78], [-8.5, 3.87, 11.82], [-8.5, 1.93, 14.0], [-10.39, 0.0, 14.69], [-8.5, 0.02, 16.35], [-10.38, 1.95, 17.1], [-10.33, 3.83, 19.24], [-8.5, 1.93, 19.32], [-9.98, 0.85, 31.56], [-1.48, 0.85, 31.56], [-0.06, 2.78, 31.56], [-2.9, 2.78, 31.56], [-1.48, 2.78, 29.54], [-9.98, 2.78, 29.54], [-2.9, 0.85, 29.54], [-0.06, 0.85, 29.54], [-9.98, 0.85, 27.51], [-1.48, 0.85, 27.51], [-0.06, 2.78, 27.51], [-2.9, 2.78, 27.51], [-1.48, 2.78, 25.49], [-9.98, 2.78, 25.49], [-2.9, 0.85, 25.49], [-0.06, 0.85, 25.49], [-9.98, 0.85, 23.46], [-1.48, 0.85, 23.46], [-0.06, 2.78, 23.46], [-2.9, 2.78, 23.46], [-1.48, 2.78, 21.44], [-9.98, 2.78, 21.44], [-2.9, 0.85, 21.44], [-0.06, 0.85, 21.44], [-4.31, 0.85, 31.56], [-7.15, 0.85, 31.56], [-5.73, 2.78, 31.56], [-8.56, 2.78, 31.56], [-7.15, 2.78, 29.54], [-4.31, 2.78, 29.54], [-8.56, 0.85, 29.54], [-5.73, 0.85, 29.54], [-4.31, 0.85, 27.51], [-7.15, 0.85, 27.51], [-5.73, 2.78, 27.51], [-8.56, 2.78, 27.51], [-7.15, 2.78, 25.49], [-4.31, 2.78, 25.49], [-8.56, 0.85, 25.49], [-5.73, 0.85, 25.49], [-4.31, 0.85, 23.46], [-7.15, 0.85, 23.46], [-5.73, 2.78, 23.46], [-8.56, 2.78, 23.46], [-7.15, 2.78, 21.44], [-4.31, 2.78, 21.44], [-8.56, 0.85, 21.44], [-5.73, 0.85, 21.44]], "relaxed_positions_A": [[-4.73, 0.0, 6.84], [-6.62, 1.93, 7.06], [-4.72, 1.93, 8.89], [-6.61, 3.86, 9.62], [-6.61, 1.93, 11.78], [-4.72, 3.87, 11.82], [-4.72, 1.93, 14.0], [-6.61, 0.0, 14.69], [-4.73, -0.03, 16.34], [-6.61, 1.93, 17.17], [-6.56, 3.87, 19.32], [-4.7, 1.95, 19.25], [-0.95, 0.0, 6.84], [-2.84, 1.93, 7.06], [-0.95, 1.93, 8.89], [-2.84, 3.86, 9.62], [-2.83, 1.93, 11.78], [-0.94, 3.87, 11.82], [-0.94, 1.93, 14.0], [-2.83, 0.0, 14.69], [-0.94, -0.02, 16.35], [-2.83, 1.89, 17.12], [-2.84, 3.76, 19.37], [-0.97, 2.0, 19.27], [-8.5, 0.0, 6.84], [-10.39, 1.93, 7.06], [-8.5, 1.93, 8.89], [-10.39, 3.86, 9.62], [-10.39, 1.93, 11.78], [-8.5, 3.87, 11.82], [-8.5, 1.93, 14.0], [-10.39, 0.0, 14.69], [-8.5, 0.02, 16.36], [-10.39, 1.95, 17.18], [-10.4, 3.94, 19.33], [-8.51, 2.14, 19.45], [-10.0, 1.11, 31.57], [-1.5, 1.11, 31.57], [-0.08, 3.05, 31.57], [-2.91, 3.05, 31.57], [-1.5, 3.05, 29.54], [-10.0, 3.05, 29.54], [-2.91, 1.11, 29.54], [-0.08, 1.11, 29.54], [-10.0, 1.11, 27.52], [-1.5, 1.11, 27.52], [-0.08, 3.05, 27.52], [-2.91, 3.05, 27.52], [-1.51, 3.05, 25.5], [-10.0, 3.05, 25.52], [-2.91, 1.11, 25.52], [-0.09, 1.11, 25.53], [-9.99, 1.12, 23.54], [-1.51, 1.12, 23.49], [-0.08, 3.05, 23.5], [-2.92, 3.05, 23.46], [-1.49, 3.04, 21.4], [-9.94, 3.06, 21.5], [-2.91, 1.14, 21.52], [-0.05, 1.12, 21.6], [-4.33, 1.11, 31.57], [-7.16, 1.11, 31.57], [-5.75, 3.05, 31.57], [-8.58, 3.05, 31.57], [-7.16, 3.05, 29.54], [-4.33, 3.05, 29.54], [-8.58, 1.11, 29.54], [-5.75, 1.11, 29.54], [-4.33, 1.11, 27.52], [-7.16, 1.11, 27.52], [-5.75, 3.05, 27.52], [-8.58, 3.05, 27.52], [-7.16, 3.05, 25.51], [-4.32, 3.05, 25.49], [-8.58, 1.12, 25.54], [-5.74, 1.11, 25.52], [-4.32, 1.12, 23.48], [-7.17, 1.12, 23.54], [-5.74, 3.06, 23.5], [-8.58, 3.05, 23.54], [-7.22, 3.07, 21.5], [-4.33, 3.05, 21.37], [-8.58, 1.09, 21.58], [-5.78, 1.14, 21.59]], "largest_force_eV_per_A": 0.058}, "run_times": ["structure search with the learned potential PET-MAD and D3 (84 atoms): 249 s on 16 vCPUs (AMD EPYC).", "r²SCAN+rVV10 relaxation of a slab in our DFT code, 5 runs (36 to 84 atoms): 46 to 880 s each on 16 vCPUs (AMD EPYC).", "r²SCAN+rVV10 single point of a slab in our DFT code, 2 runs (84 atoms): 402 to 436 s each on 60 vCPUs (Intel Xeon).", "r²SCAN+rVV10 single point of a slab in our DFT code, 3 runs (36 to 48 atoms): 22 to 91 s each on 16 vCPUs (AMD EPYC)."]}